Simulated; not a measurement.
{"material": "amorphous As₂₁In₁₇Se₅₃Te₉", "nominal_atomic_percent": {"As": 21.0, "In": 17.0, "Se": 53.0, "Te": 9.0}, "how_its_cells_were_made": "A learned potential (a NEP) cooled 6 melts of about 100 atoms (starting temperature 1200 K) at 0.7 K/ps, under 0.3 GPa, and another, PET-MAD, annealed them. VASP, in r²SCAN+rVV10 without spin, then relaxed each glass's atoms and volume at 0 K. The melts were cooled under a load, which was chosen to bring six trial glasses near their measured densities. So fast a quench leaves more disorder than a real glass has, and the composition may really crystallise or unmix.", "cell": "Number 3 of 5. One cell's values scatter about the glass's.", "atoms_in_the_cell": {"As": 21, "In": 17, "Se": 53, "Te": 9}, "structure": {"method": "A learned potential's quench, last relaxed in r²SCAN+rVV10 by our DFT code.", "cubic_cell_side_angstrom": 14.195, "positions_angstrom": {"As": [[13.99, 0.65, 3.48], [2.09, 0.41, 8.5], [2.91, 7.16, 11.83], [0.44, 4.46, 11.82], [8.84, 7.12, 4.41], [13.05, 7.09, 0.15], [0.11, 4.13, 1.55], [5.45, 1.15, 6.73], [2.36, 6.37, 9.55], [7.99, 11.94, 10.26], [9.24, 1.47, 14.11], [9.65, 9.82, 13.1], [13.15, 13.57, 10.52], [9.24, 5.34, 9.01], [5.27, 10.42, 2.67], [9.2, 12.31, 5.43], [5.31, 6.55, 12.09], [3.3, 2.5, 13.06], [4.04, 2.59, 4.95], [1.23, 10.81, 2.87], [2.76, 3.73, 2.76]], "In": [[3.1, 12.93, 4.85], [0.85, 6.94, 3.89], [13.17, 10.38, 12.75], [7.85, 7.3, 0.74], [6.12, 0.17, 0.26], [8.52, 2.32, 10.63], [11.49, 12.75, 1.56], [5.68, 10.07, 13.15], [9.09, 0.99, 3.42], [5.82, 8.43, 8.59], [9.31, 9.12, 7.41], [12.41, 13.55, 6.8], [5.31, 0.57, 10.46], [3.87, 5.94, 6.09], [2.75, 9.34, 6.58], [10.23, 4.89, 1.88], [7.02, 4.1, 2.88]], "Se": [[11.17, 11.23, 6.3], [6.62, 8.32, 11.15], [7.81, 6.71, 7.58], [6.75, 6.86, 3.21], [8.25, 4.98, 11.12], [12.01, 11.46, 10.71], [9.16, 12.46, 2.97], [8.44, 9.39, 4.93], [1.06, 6.1, 0.55], [3.51, 0.35, 14.01], [7.32, 10.76, 8.2], [3.3, 6.0, 3.32], [6.37, 2.07, 12.33], [13.33, 4.99, 3.58], [1.35, 7.17, 6.49], [11.57, 0.39, 9.05], [5.87, 4.08, 5.37], [5.45, 11.96, 4.47], [13.06, 12.64, 3.69], [13.54, 7.86, 12.15], [11.43, 10.2, 0.56], [0.85, 2.41, 13.08], [7.9, 10.02, 0.54], [10.61, 8.44, 9.6], [13.43, 13.68, 14.17], [4.59, 5.97, 8.78], [4.03, 3.99, 0.76], [4.67, 11.82, 0.8], [2.18, 4.04, 10.2], [5.07, 8.42, 5.92], [9.76, 7.44, 13.0], [3.14, 9.27, 2.71], [9.76, 0.42, 5.91], [2.15, 0.3, 3.08], [5.12, 7.6, 0.05], [9.01, 3.11, 8.16], [6.56, 1.4, 2.65], [2.41, 3.67, 6.25], [12.61, 3.95, 10.48], [13.86, 9.04, 2.86], [1.29, 11.19, 5.53], [8.53, 13.39, 13.96], [5.9, 12.09, 11.42], [7.97, 4.62, 0.45], [2.79, 14.18, 10.75], [13.93, 1.21, 5.8], [11.02, 1.34, 1.59], [7.6, 14.09, 9.22], [10.25, 7.45, 2.47], [9.42, 3.71, 4.03], [3.7, 10.13, 9.0], [5.07, 2.5, 8.55], [3.95, 13.46, 7.34]], "Te": [[11.97, 7.57, 6.06], [13.66, 4.04, 8.15], [0.97, 11.84, 14.03], [0.48, 12.46, 8.57], [12.11, 4.58, 13.99], [2.77, 9.7, 11.35], [12.88, 8.41, 8.5], [11.46, 4.9, 6.76], [10.81, 1.52, 12.04]]}}, "density": {"method": "The volume that VASP's r²SCAN+rVV10 gave after the learned potential's quench.", "known_error": "It was about 4% under the measured density in 32 chalcogenide glasses and films.", "g_per_cm3": 5.14}, "thermal_conductivity": {"method": "Calculated by the harmonic theory of Allen and Feldman, in r²SCAN+rVV10 without spin, by our plane-wave PAW DFT code. That relaxed the cell's atoms again at its volume, to 0.003 eV/Å, and found its force constants by perturbation theory, at 300 eV and Γ. They were interpolated to 4×4×4 wavevectors. The long-ranged forces of the Born charges are left out in this cell, where the filled and empty levels at that k-point, which may be a defect's, lie within 0.5 eV, and the levels there are smeared by 0.05 eV. A mode's diffusivity sums its couplings to the others by the heat flux, and we gave that sum's delta function a Gaussian's standard deviation of 0.38 meV, which is four spacings of the lower half of the modes. The modes have Bose–Einstein statistics, and the structure is frozen at every temperature. Anharmonicity, the long free paths of sound waves, any electrons' heat and a film's interfaces are left out.", "known_error": "It usually reads low, and it failed its check on changes. For about 35 chalcogenide glasses and films at room temperature, it gave a median of about 0.75 of the measured value, and 0.6 to 1.15 for eight in ten. Most bulk selenides read about 0.7, as did Ge₂Sb₂Te₅, the best-measured film, while one laboratory's films and two Te-rich glasses mostly read high. It followed the changes among bulk Ge–Ga–Se glasses, but among like tellurides it did worse than assuming none. Other temperatures are unchecked, and many such glasses soften or crystallise below 600 K.", "at_300_k_w_per_m_k": 0.163, "along_x_y_and_z_at_300_k_w_per_m_k": [0.142, 0.168, 0.179], "by_temperature_w_per_m_k": {"100 K": 0.149, "150 K": 0.157, "200 K": 0.16, "250 K": 0.162, "300 K": 0.163, "400 K": 0.164, "500 K": 0.164, "600 K": 0.164}}, "notes_on_the_results": {"remarks": ["One melt gave no relaxation. The relaxation stalled."]}, "run_times": ["r²SCAN+rVV10 relaxation, perturbation theory and Allen–Feldman sums in our DFT code (100 atoms): 952 s on 16 vCPUs (AMD EPYC)."]}